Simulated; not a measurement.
{"formula": "SrMgSb2", "space_group": "I4/mmm", "property": "electric field gradients and quadrupole couplings", "method": {"name": "r²SCAN+rVV10", "program": "dft", "known_error": "In our tests on 74 crystals, 83 quadrupole couplings of various elements lay typically 10% from the measured ones, and within 25% four times in five, though small ones can be far off."}, "notes": ["The gradients are for atoms at rest. Vzz is the tensor's principal value of largest size. A coupling is the size of eQVzz/h, for the isotope's tabulated quadrupole moment Q (Stone, IAEA, INDC(NDS)-0833, 2021). A site's number counts its element's sites in the structure's order.", "Spin–orbit coupling is left out, which can move the gradients at and beside Sb. In our tests it moved some heavy elements' by next to nothing, and Bi's in Bi₂Se₃ by over half."], "caution": "Some of these results are doubtful; see the notes after them.", "structure": {"cell": {"a": 4.469, "c": 23.713}, "sites": [["Sr", "4e", 0, 0, 0.1094], ["Mg", "4d", 0, 0.5, 0.25], ["Sb", "4c", 0, 0.5, 0], ["Sb", "4e", 0, 0, 0.3258]], "relaxed_in": "r²SCAN+rVV10", "starting_structure": "a calculated one from the Alexandria database"}, "values": {"sites": {"Sr": {"Vzz_1e21_V_per_m2": 0.68, "asymmetry": 0.0, "isotope": "87Sr", "quadrupole_coupling_size_MHz": 5.02, "highest_NQR_line_MHz": 0.837}, "Mg": {"Vzz_1e21_V_per_m2": 0.03}, "Sb1": {"Vzz_1e21_V_per_m2": -50.7, "asymmetry": 0.21, "Vzz_axis": "along c", "isotope": "121Sb", "quadrupole_coupling_size_MHz": 665, "highest_NQR_line_MHz": 198}, "Sb2": {"Vzz_1e21_V_per_m2": 3.99, "asymmetry": 0.0, "Vzz_axis": "along c", "isotope": "121Sb", "quadrupole_coupling_size_MHz": 52.4, "highest_NQR_line_MHz": 15.7}}}, "ground_state": {"method": "r²SCAN+rVV10", "program": "dft", "energy_above_hull_meV_per_atom": 28, "magnetic_order": "none"}, "notes_on_the_results": {"notes": ["By Löwdin's projections, Sb1's p orbital along the axis of Vzz holds 1.50 electrons, and the two across it 0.97 each on average; Sb2's p orbital along the axis of Vzz holds 1.50 electrons, and the two across it 1.51 each on average. These counts move charge from anions to cations, so they compare only between sites with like neighbours, and to about 0.03 electron. In our tests such counts followed large changes of a gradient, but not always those of about 10%.", "At Sr and Mg, a coarser mesh of k-points may change the gradient by up to a quarter, or by 0.04 × 10²¹ V/m² where it is small.", "At Mg the asymmetry comes out as 0.00, and 25Mg's coupling and highest NQR line as 0.127 and 0.038 MHz. Only Vzz is given as a value, and it shows only that the gradient is near zero, since in a metal so small a one may be mostly the k-mesh's noise.", "The remaining notes are on the crystal's structure and ground state.", "Another structure of this formula, one built by analogy in space group Pnma, lies 7 meV per atom below the crystal."]}, "run_times": {"this_property": ["r²SCAN+rVV10 single point with electric field gradients, 2 runs (8 atoms): 10 s (800 k-points) and 24 s (1,944 k-points) on 16 vCPUs (Intel Xeon).", "r²SCAN+rVV10 single point (8 atoms, 512 k-points): 32 s on 4 vCPUs (Intel Xeon).", "Together these used 11 vCPU-minutes."]}}